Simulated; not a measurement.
{"material": "amorphous SiO₂/largely crystalline HfO₂ with an oxide layer of 75% In and 25% Ge", "family": "dipole layers between amorphous silica and largely crystalline hafnia", "design": {"dopant": "Ge", "codopant": "In", "share": 75}, "added_cations_1e14_per_cm2": {"Ge": 1.81, "In": 5.44}, "method": "Learned potentials made this structure. NEP89 quenched the two films, and PET-MAD relaxed them, and then, with every mass set to 25 u, melted the middle of the stack at 5000 K, held it at 3200 K for 4.5 ps, cooled it to 1400 K in 9 ps and then to 100 K, and relaxed it. r²SCAN at 500 eV (PAW, Γ point, dipole correction) then relaxed it for up to 12 steps, towards 0.12 eV/Å. Atoms tagged 0 stayed where the potentials put them, and those tagged 2 moved as one body. The undoped stacks' and crystalline oxides' values were calculated beforehand in the DFT code, with the same PAW files. A threshold shift is the vacuum step of a blank, which is the same stack with a layer of HfO₂, less this stack's.", "check_against_measurements": "This method missed its check: for six elements, differences between mean shifts were 0.32 V off, where 0.25 was allowed and predicting no change gives 0.44. That supports a large change's direction, and not its size. The other quantities are unchecked. No measured shift was compared for Ge. No measured shift was compared for In.", "limits": "There is no silicon channel, gate metal or fixed charge, and the layer was put at the interface by hand. The potentials have no explicit long-range electrostatics. PET-MAD's energies favour large dipoles more than r²SCAN's do, so it probably exaggerates differences between layers. The slab's free faces can set its gap. The melt's height is fixed by an assumed volume for each oxide, which the added thickness mostly repeats.", "note": "This is one small glass. Its step scatters from glass to glass by 0.6 to 1.2 V, depending on the layer, so only the mean of many is a prediction. A state's shares are as the DFT code divides it among the atoms, and another division would give other shares.", "zero_of_the_shifts": "The blank only adds HfO₂ to HfO₂, which should shift nothing, yet its vacuum step lies 0.26 ± 0.05 V from that of the stack with no layer, for an unknown cause. So the zero of these shifts is unsure by about that much, and those from the blank were mostly more negative than the measured ones. This layer's mean shift is negative from the blank and positive from the stack with no layer, so the calculation doesn't show which way it moves a threshold.", "threshold_shift_of_all_cells_V": {"mean": -0.143, "standard_error": 0.076, "cells": 127, "mean_from_the_stack_with_no_layer": 0.118}, "r2SCAN": {"vacuum_step_hafnia_less_silica_eV": -1.166, "slab_gap_eV": 3.073, "highest_filled_state_shares": {"O": 0.95, "Si": 0.02, "Hf": 0.02, "Ge": 0.0, "In": 0.01}, "lowest_empty_state_shares": {"O": 0.56, "Si": 0.02, "Hf": 0.07, "Ge": 0.02, "In": 0.32}, "threshold_shift_V": -0.427, "largest_force_left_eV_per_angstrom": 0.103, "dopants": {"Ge": {"effective_coordination_number": 3.94, "oxygen_bond_angstrom": 1.748, "share_of_its_oxygens_on_Si": 0.62, "share_of_its_oxygens_on_Hf": 0.12}, "In": {"effective_coordination_number": 4.47, "oxygen_bond_angstrom": 2.103, "share_of_its_oxygens_on_Si": 0.24, "share_of_its_oxygens_on_Hf": 0.67}}, "Si_O_Si_bridges": 42, "oxygens_on_one_Si": 12, "O_O_bonds": 0}, "structure_from_the_learned_potentials": {"cell_angstrom": [10.5, 10.5, 29.0], "elements": "O O O Si O O Si O O Si Si Si O O Si Si O Si O Si O Si Si Si O O Si O Si O O O Si Si O O Si O O Si O O Si O O O O O O O O O O Si O Si Si O O Si O O O O O O O O Si O O O O O O O Hf Hf Hf Hf Hf Hf O Hf O Hf O O O O Hf O Hf O O O Hf O O Hf O O O O O O Hf Hf O O O O Hf Hf O O O O O O O O O O Hf O O O O O Hf Hf Hf Hf O Hf O Hf O O O O O Hf Ge In O Ge O O In O In O O In O O In In O O O O O", "tags": "100100001000001110111101111100100010100001000010111100110001100001110101211222212111111212221122221122111111212121212111212221212211222212121221111111111111111111111", "positions_angstrom": [[9.497, 6.281, 11.757], [1.394, 6.51, 7.49], [8.62, 4.161, 5.232], [10.103, 7.605, 11.026], [8.257, 10.079, 8.772], [5.277, 7.773, 5.704], [3.845, 8.242, 6.272], [9.301, 0.424, 6.67], [5.36, 8.228, 10.284], [4.896, 7.31, 8.983], [1.675, 0.043, 8.858], [8.517, 4.153, 8.36], [9.757, 8.275, 7.404], [2.667, 0.768, 7.821], [8.325, 10.138, 10.385], [8.941, 2.083, 12.01], [9.213, 0.917, 10.92], [6.628, 7.547, 6.558], [4.065, 6.09, 9.744], [9.849, 8.036, 15.344], [3.771, 2.135, 9.693], [6.781, 7.97, 14.487], [4.367, 3.67, 6.275], [5.04, 8.087, 11.895], [0.977, 8.258, 11.583], [0.385, 1.928, 15.587], [8.601, 4.973, 11.365], [8.956, 8.769, 10.97], [2.022, 5.938, 6.107], [6.277, 7.185, 8.125], [8.395, 8.084, 14.54], [3.202, 4.806, 6.14], [3.911, 0.792, 6.81], [8.727, 9.536, 7.321], [6.32, 2.331, 9.917], [3.847, 7.892, 7.876], [2.105, 9.413, 11.745], [3.892, 2.138, 5.852], [4.679, 3.568, 7.864], [0.535, 7.675, 8.21], [0.061, 2.708, 6.401], [7.339, 2.11, 12.355], [7.195, 4.681, 5.902], [7.486, 8.92, 6.49], [1.434, 8.998, 8.454], [0.747, 5.16, 5.39], [6.156, 8.489, 13.028], [3.81, 9.864, 6.029], [10.46, 7.048, 9.561], [6.827, 10.466, 10.96], [6.12, 8.788, 15.707], [3.67, 7.1, 15.082], [7.202, 4.192, 7.44], [10.064, 4.243, 6.052], [3.588, 8.828, 12.075], [3.788, 5.621, 11.326], [5.148, 2.332, 8.793], [7.341, 6.294, 5.841], [0.371, 0.977, 8.657], [6.267, 1.447, 11.322], [2.123, 10.399, 10.431], [2.702, 7.331, 5.518], [9.688, 4.899, 7.503], [8.979, 2.593, 8.477], [5.714, 4.137, 5.424], [4.275, 4.092, 11.513], [4.824, 1.455, 12.077], [8.251, 4.898, 9.772], [9.943, 1.676, 7.525], [2.341, 5.815, 12.016], [5.21, 1.019, 7.806], [4.828, 6.512, 12.203], [10.094, 0.899, 23.768], [3.095, 9.79, 20.12], [10.145, 9.388, 20.115], [1.345, 3.292, 21.752], [3.097, 4.709, 22.233], [1.344, 2.046, 23.34], [8.35, 7.291, 23.343], [1.924, 3.109, 16.381], [6.596, 4.71, 22.232], [4.96, 8.89, 19.579], [9.835, 6.963, 16.583], [8.282, 8.65, 19.649], [0.478, 7.585, 14.295], [3.082, 0.54, 18.213], [10.117, 9.597, 15.845], [8.356, 8.54, 21.76], [6.512, 4.467, 20.13], [1.346, 5.82, 21.953], [10.097, 9.955, 22.246], [1.348, 8.541, 21.76], [1.263, 3.083, 19.616], [10.047, 1.933, 19.62], [10.1, 8.587, 23.722], [3.096, 8.589, 23.716], [8.346, 2.044, 23.338], [3.094, 3.342, 23.708], [3.077, 4.486, 20.07], [4.651, 3.508, 19.407], [10.095, 3.34, 23.713], [4.845, 0.571, 21.949], [10.16, 4.471, 20.1], [8.497, 9.903, 18.056], [3.24, 1.994, 19.648], [8.29, 4.165, 14.671], [10.183, 5.785, 18.166], [1.275, 1.502, 13.644], [4.848, 5.824, 21.945], [8.484, 4.447, 18.037], [6.593, 3.34, 23.704], [1.407, 1.72, 17.898], [3.094, 9.957, 22.242], [10.295, 0.396, 17.312], [3.101, 6.146, 23.761], [6.705, 9.882, 20.172], [8.348, 0.567, 21.954], [1.381, 9.794, 18.048], [3.79, 2.68, 17.212], [5.402, 3.924, 14.588], [3.095, 0.901, 23.764], [1.966, 2.392, 12.01], [1.344, 0.569, 21.955], [4.843, 3.297, 21.749], [6.595, 9.958, 22.241], [5.111, 10.497, 18.271], [6.597, 6.147, 23.76], [6.42, 6.344, 14.734], [8.352, 3.292, 21.752], [8.348, 5.82, 21.949], [8.469, 3.135, 19.579], [6.959, 0.702, 17.743], [4.844, 2.047, 23.334], [4.849, 7.293, 23.339], [10.096, 6.145, 23.765], [10.097, 4.707, 22.237], [1.122, 6.81, 19.023], [1.348, 7.292, 23.344], [6.395, 7.665, 18.996], [6.598, 8.589, 23.713], [3.661, 8.256, 18.186], [4.847, 8.546, 21.757], [6.593, 0.9, 23.762], [1.438, 8.573, 19.62], [6.85, 4.79, 13.962], [6.926, 5.766, 18.53], [6.629, 1.377, 15.83], [3.554, 2.521, 11.361], [9.412, 3.578, 11.633], [3.511, 0.185, 16.184], [4.704, 1.88, 15.375], [2.823, 2.266, 14.63], [4.414, 5.33, 15.884], [2.347, 4.827, 15.412], [9.675, 1.679, 13.4], [4.123, 8.731, 16.21], [8.773, 6.809, 19.204], [1.032, 4.207, 17.866], [2.024, 6.375, 13.968], [8.621, 2.29, 15.247], [8.758, 1.759, 17.228], [1.707, 10.228, 13.082], [7.233, 5.032, 12.257], [5.148, 4.922, 17.789], [6.69, 2.18, 19.012]]}, "structure_after_r2SCAN": {"cell_angstrom": [10.5, 10.5, 29.0], "elements": "O O O Si O O Si O O Si Si Si O O Si Si O Si O Si O Si Si Si O O Si O Si O O O Si Si O O Si O O Si O O Si O O O O O O O O O O Si O Si Si O O Si O O O O O O O O Si O O O O O O O Hf Hf Hf Hf Hf Hf O Hf O Hf O O O O Hf O Hf O O O Hf O O Hf O O O O O O Hf Hf O O O O Hf Hf O O O O O O O O O O Hf O O O O O Hf Hf Hf Hf O Hf O Hf O O O O O Hf Ge In O Ge O O In O In O O In O O In In O O O O O", "tags": "100100001000001110111101111100100010100001000010111100110001100001110101211222212111111212221122221122111111212121212111212221212211222212121221111111111111111111111", "positions_angstrom": [[9.592, 6.33, 11.759], [1.394, 6.51, 7.49], [8.62, 4.161, 5.232], [10.138, 7.663, 11.007], [8.257, 10.079, 8.772], [5.277, 7.773, 5.704], [3.845, 8.242, 6.272], [9.301, 0.424, 6.67], [5.338, 8.278, 10.237], [4.896, 7.31, 8.983], [1.675, 0.043, 8.858], [8.517, 4.153, 8.36], [9.757, 8.275, 7.404], [2.667, 0.768, 7.821], [8.34, 10.175, 10.38], [9.025, 2.156, 11.928], [9.257, 0.94, 10.886], [6.628, 7.547, 6.558], [4.163, 6.044, 9.702], [10.067, 8.52, 15.068], [3.811, 2.115, 9.719], [7.002, 8.265, 14.305], [4.367, 3.67, 6.275], [5.085, 8.126, 11.848], [1.019, 8.354, 11.483], [0.583, 2.304, 15.405], [8.702, 5.048, 11.282], [8.968, 8.802, 10.962], [2.022, 5.938, 6.107], [6.277, 7.185, 8.125], [8.598, 8.535, 14.277], [3.202, 4.806, 6.14], [3.911, 0.792, 6.81], [8.727, 9.536, 7.321], [6.341, 2.39, 9.891], [3.847, 7.892, 7.876], [2.167, 9.471, 11.697], [3.892, 2.138, 5.852], [4.679, 3.568, 7.864], [0.535, 7.675, 8.21], [0.061, 2.708, 6.401], [7.428, 2.214, 12.295], [7.195, 4.681, 5.902], [7.486, 8.92, 6.49], [1.434, 8.998, 8.454], [0.747, 5.16, 5.39], [6.258, 8.609, 12.861], [3.81, 9.864, 6.029], [10.458, 7.057, 9.555], [6.851, 10.544, 10.952], [6.332, 9.075, 15.507], [3.884, 7.5, 14.807], [7.202, 4.192, 7.44], [10.064, 4.243, 6.052], [3.613, 8.816, 12.059], [3.852, 5.646, 11.277], [5.148, 2.332, 8.793], [7.341, 6.294, 5.841], [0.371, 0.977, 8.657], [6.326, 1.539, 11.31], [2.213, 10.437, 10.389], [2.702, 7.331, 5.518], [9.688, 4.899, 7.503], [8.979, 2.593, 8.477], [5.714, 4.137, 5.424], [4.29, 4.12, 11.536], [4.908, 1.576, 12.139], [8.29, 4.981, 9.716], [9.943, 1.676, 7.525], [2.387, 5.946, 11.849], [5.21, 1.019, 7.806], [4.89, 6.548, 12.171], [10.559, 1.425, 23.27], [3.552, 10.316, 19.638], [10.62, 9.906, 19.518], [1.81, 3.818, 21.254], [3.562, 5.235, 21.736], [1.81, 2.573, 22.842], [8.815, 7.817, 22.845], [2.235, 3.479, 15.978], [7.062, 5.236, 21.735], [5.372, 9.256, 19.13], [10.008, 7.519, 16.349], [8.748, 9.05, 19.184], [0.649, 7.91, 14.062], [3.5, 1.092, 17.814], [10.449, 10.086, 15.493], [8.821, 9.067, 21.263], [6.996, 4.988, 19.647], [1.811, 6.346, 21.455], [10.562, 10.482, 21.748], [1.813, 9.067, 21.262], [1.697, 3.581, 19.184], [10.5, 2.408, 19.299], [10.566, 9.114, 23.225], [3.561, 9.116, 23.218], [8.811, 2.57, 22.84], [3.559, 3.868, 23.211], [3.526, 5.006, 19.61], [5.128, 3.994, 19.024], [10.56, 3.866, 23.216], [5.31, 1.097, 21.452], [10.569, 4.953, 19.609], [8.853, 10.268, 17.576], [3.689, 2.506, 19.251], [8.597, 4.489, 14.435], [10.57, 6.22, 17.789], [1.371, 1.582, 13.55], [5.313, 6.35, 21.447], [8.892, 4.879, 17.519], [7.059, 3.867, 23.206], [1.768, 2.167, 17.579], [3.559, 10.484, 21.744], [10.655, 0.782, 17.114], [3.566, 6.673, 23.264], [7.151, 10.361, 19.624], [8.813, 1.094, 21.456], [1.886, 10.225, 17.529], [4.109, 3.036, 16.759], [5.651, 4.219, 14.391], [3.561, 1.427, 23.267], [1.92, 2.399, 11.827], [1.809, 1.095, 21.457], [5.308, 3.824, 21.252], [7.06, 10.485, 21.744], [5.431, 10.803, 17.785], [7.063, 6.674, 23.263], [6.726, 6.627, 14.609], [8.817, 3.818, 21.254], [8.814, 6.347, 21.452], [8.882, 3.563, 19.067], [7.281, 1.066, 17.542], [5.309, 2.573, 22.836], [5.314, 7.82, 22.842], [10.562, 6.672, 23.268], [10.562, 5.233, 21.74], [1.51, 7.256, 18.584], [1.813, 7.818, 22.846], [6.848, 8.128, 18.48], [7.064, 9.116, 23.216], [3.977, 8.466, 17.934], [5.312, 9.072, 21.26], [7.058, 1.427, 23.264], [1.957, 9.008, 19.115], [7.098, 5.059, 13.82], [7.357, 6.226, 17.985], [6.937, 1.735, 15.618], [3.569, 2.559, 11.366], [9.493, 3.639, 11.504], [3.826, 0.576, 15.764], [5.001, 2.185, 14.921], [2.984, 2.537, 14.258], [4.667, 5.735, 15.589], [2.683, 5.18, 15.036], [9.789, 1.808, 13.309], [4.322, 9.113, 15.948], [9.16, 7.181, 18.891], [1.418, 4.667, 17.423], [2.233, 6.764, 13.719], [8.858, 2.642, 15.132], [9.079, 2.22, 17.169], [1.834, 10.308, 13.021], [7.3, 5.155, 12.093], [5.549, 5.327, 17.397], [6.972, 2.619, 18.73]]}, "run_times": ["melt and quench of 2 cells with the learned potential PET-MAD, 64 runs (165 atoms): 2,403 to 6,592 s each on 4 vCPUs (AMD EPYC, Intel Xeon).", "r²SCAN relaxation, 128 runs (165 atoms): 144 to 1,420 s each on 16 vCPUs (AMD EPYC, Intel Xeon).", "HSE06 single point, 4 runs (165 atoms): 436 to 690 s each on 16 vCPUs (AMD EPYC, Intel Xeon)."]}